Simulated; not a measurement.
{"formula": "SrLaAgTe3", "space_group": "Pnma", "property": "orbital make-up of the electronic states", "method": {"name": "r²SCAN+rVV10, with Löwdin's projections of the states", "program": "our DFT code", "known_error": "In our tests on 61 crystals, our DFT code and VASP agreed within 0.05 eV on a centre and 1 point on a share nine times in ten, but another choice of orbitals often changes a share by 10 to 60% of itself, and typically moves a centre by 0.1 eV, or by 0.3 for an early metal's d and 0.7 for a metal's p."}, "notes": ["Our DFT code projects the states on free atoms' orbitals, made orthogonal by Löwdin's method, and our own script averages over energy, so counts and shares are approximate.", "A shell's centre is the mean energy of the middle 80% of its filled states, over all its element's atoms, and its marks are the means around their 10% and 90% points. Its count includes its share of the bonds, so a formally empty shell has one too.", "Energies are from the valence-band top, and states are counted down to −12 eV, or −17 for La 5d, Te 5s and Te 5p. A shell may have gaps between its marks, so its centre is a mean and needn't be a level. Weight in a distant band can pull a mark far out, and the centre too.", "The shares of the highest filled and the lowest empty state are means over any states that are degenerate with them. Those within 0.3 eV can differ, since a flatter band nearby can outweigh that state.", "The rest of the states lies in shells that aren't named, such as most elements' outer s, or in no orbital, as between the atoms. Most metals' empty p shells aren't projected on, so their neighbours' counts and shares take in part of that weight.", "The empty d shell of Sr is projected on for the shares, and not for the counts.", "The d shells of Sr and La are wide enough to take in part of the neighbours' states, so their weight in the filled states can be too high.", "The f shell of La is empty in the free atom, so its count is mixed in from other states, and its weight in the filled states depends much on the projection.", "r²SCAN puts the empty f levels of La too low, so their share of the lowest empty states can be too high.", "These states are calculated without spin–orbit coupling, which would split Te 5p.", "The remaining notes are on the crystal's structure and ground state.", "r²SCAN+rVV10 puts Cu's and Ag's filled d levels too high, so such a compound's gap is typically 0.6 to 1.1 eV too narrow, and can close.", "With spin–orbit coupling a gap in r²SCAN+rVV10 is usually too narrow, so it needn't be nearer the real one than the gap without."], "caution": "The crystal's structure or ground state is in some doubt; see the notes after the results.", "structure": {"cell": {"a": 12.636, "b": 4.638, "c": 12.969}, "sites": [["Ag", "4c", 0.2377, 0.25, 0.2163], ["Sr", "4c", 0.3064, 0.25, 0.5099], ["La", "4c", 0.4808, 0.25, 0.8119], ["Te", "4c", 0.0384, 0.25, 0.1333], ["Te", "4c", 0.2149, 0.25, 0.8211], ["Te", "4c", 0.3949, 0.25, 0.0599]], "relaxed_in": "r²SCAN+rVV10", "starting_structure": "a calculated one from the Open Quantum Materials Database"}, "values": {"filled_shells": {"Ag 4d": {"electrons_per_atom": 9.9, "centre_eV": -4.39, "lower_mark_eV": -4.9, "upper_mark_eV": -2.6}, "La 5d": {"electrons_per_atom": 1.9, "centre_eV": null, "lower_mark_eV": null, "upper_mark_eV": -0.9}, "La 4f": {"electrons_per_atom": 0.2, "centre_eV": -1.3, "lower_mark_eV": -3.8, "upper_mark_eV": -0.4}, "Te 5s": {"electrons_per_atom": 1.8, "centre_eV": -10.72, "lower_mark_eV": -11.1, "upper_mark_eV": -9.1}, "Te 5p": {"electrons_per_atom": 4.8, "centre_eV": -2.18, "lower_mark_eV": -4.3, "upper_mark_eV": -0.7}}, "shares_within_0.3_eV_of_the_valence_band_top_percent": {"Te 5p": 76, "Ag 4d": 8, "La 5d": 5, "Sr 4d": 4, "La 4f": 4, "Te 5s": 1, "the rest": 3}, "shares_within_0.3_eV_of_the_conduction_band_bottom_percent": {"La 5d": 57, "Sr 4d": 20, "Te 5p": 7, "La 4f": 6, "Ag 4d": 1, "the rest": 7}, "shares_of_the_highest_filled_state_percent": {"Te 5p": 79, "Ag 4d": 7, "La 5d": 4, "Sr 4d": 4, "La 4f": 2, "the rest": 3}, "shares_of_the_lowest_empty_state_percent": {"La 5d": 51, "Sr 4d": 27, "Te 5p": 8, "Ag 4d": 3, "La 4f": 2, "the rest": 9}}, "ground_state": {"method": "r²SCAN+rVV10", "program": "our DFT code", "energy_above_hull_meV_per_atom": 35, "magnetic_order": "none"}, "notes_on_the_results": {"notes": ["Part of La 5d lies far down, among the s bands, which pull its lower mark down to −8.9 eV, and can pull its centre too, which comes out at −2.76 eV, so neither is given as a value.", "The remaining notes are on the crystal's structure and ground state.", "The ground state's band edges weren't searched for again with spin–orbit coupling, so its gap with that may be too wide."]}, "run_times": {"this_property": ["Our DFT code, r²SCAN+rVV10 single point with density of states, 2 runs (24 atoms, 54 k-points, 300-point k-mesh for the density of states): 2.4 to 3.0 min each on 16 vCPUs (Intel Xeon).", "Of these, the runs added for the analysis of the shells (methods run: r²SCAN+rVV10) used 47 vCPU-minutes.", "Of these, the runs added for the analysis of the band edges (methods run: r²SCAN+rVV10) used 39 vCPU-minutes.", "A calculation may also rest on runs that weren't added for it."]}}